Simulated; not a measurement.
{"property": "the formation energy and dipole of a step, from a vicinal face", "crystal": "fcc Ir", "terrace": "(100)", "step": "the step along [011]", "vicinal_face": "(7 -1 1)", "PBEsol_sizes_ang": {"terraces' width": 9.49, "step's period": 2.71, "step's height": 1.92}, "series": ["The step along [011] on Ir(100), by the terraces' width", "The step along [011] between (100) terraces, on the (7 -1 1) faces of fcc crystals, by the crystal"], "method": "Plane-wave PAW DFT in VASP 6.6.1, in r²SCAN+rVV10, PBEsol, RPBE and LDA, with the dataset Ir (made for PBE), a cutoff of 400 eV and 0.3 eV of first-order Methfessel–Paxton smearing, from which the energies are extrapolated to none. In rVV10, b is 11.95. PBEsol relaxed the atoms, keeping their symmetry, until no force passed 0.002 eV/Å, with rough real-space projectors and 33 k-points in the whole zone. Each method's energy is a single point on that structure, stretched to the method's own bulk lattice, on 144 k-points in PBEsol and as dense a mesh in the others. Each slab's energy includes a small correction for the truncation of its Ewald sum. The runs have no spin. There is no spin–orbit, zero-point or thermal term. No reconstruction was tried, though some real faces and edges have one.", "definitions": "A vicinal face is a regular staircase of terraces and steps, each one layer high. The step's energy is the face's energy less that of its terraces, for each period or length of step, so it includes the steps' interaction at this spacing. The terraces' part is read from a straight line through the energies of relaxed flat slabs of 4 to 14 layers, whose single points have 1682 k-points, at as many Ir atoms for the area projected on the terrace. That fit, and the mean that gives the terrace's work function, weight the thicker slabs more. The dipole is the fall in the work function from the flat terrace's, times the face's area for each period of step and the vacuum's permittivity, and is positive with its positive end outward. Each slab was cut from the bulk crystal with a centre of inversion, so that its two faces are alike, and no atom is held. Lengths are in Å, and atoms are listed from the outermost in. Neighbours are those within 3.25 Å as cut. An atom's move and the mean change in its distances to them are from the slab as cut. Its d centre is the mean energy of its filled d states, relative to the Fermi level.", "known_errors": "This method missed our check against 13 measured step energies, some of which are free energies at high temperature. r²SCAN+rVV10's median error was 17% (PBEsol 11%, LDA 14%, RPBE 41%), within our mark of 20%, but only 61% of clearly different pairs came in the right order, where we asked for 80%. Its eight values on Cu, Ag, Pt and Pb were all within 20%, and two on TiN(100) within 31%. On Nb(110) it was five times the measured value, whose surface probably held oxygen. Its dipoles were 28% under the measured one on Cu(111), and 76% under on Pt(111). In PBEsol tests, steps' energies on Cu(111), Cu(100), Ru(0001), Mo(110) and Ir(111) stayed within ±1.5% in slabs 16 to 24 Å thick. Al's were up to 17% higher at 18 Å than at 24 Å with a denser k-mesh and wider smearing, and their dipoles were up to 3.5 times as large, or of the other sign. From 24 to 36 Å, four of Al's then stayed within ±3%, though their dipoles still moved by 10 to 28%. One on Ir(110) varied by ±9% from 18 to 30 Å, one on Pb(100) by ±10% from 18 to 24 Å, and one on Pb(111) by ±13% from 18 to 36 Å. On wide terraces of Cu and Ag, a k-mesh 1.7 times as dense each way moved them by 1 to 3%. Relaxing in each method moved those on Cu, Ru, Mo and TiN(100) by at most 0.5%. None of 13 steps found a lower structure when shaken in a cell twice as long.", "step_energy_meV_per_period": {"r²SCAN+rVV10": 198, "PBEsol": 207, "RPBE": 136, "LDA": 219}, "step_energy_meV_per_ang": {"r²SCAN+rVV10": 72.7, "PBEsol": 76.4, "RPBE": 49.5, "LDA": 80.8}, "agreement": "The methods agree on its sign, and their range is 43% of their mean.", "changes_in_PBEsol's_energy_per_period_in_numerical_checks": {"a slab about 13 Å thick in place of 18": "+8 meV (4%)", "a k-mesh about 1.25 times as coarse each way": "+0 meV (0%)", "the two flat slabs of the nearest thicknesses in place of the line through all": "+15 meV (7%)"}, "trial_with_spin": "In r²SCAN+rVV10, on the relaxation's k-mesh and begun with 1 μB on each transition-metal atom, the thinner slab kept no moment over 0.05 μB.", "vicinal_face's_surface_energy_J_per_m2": {"r²SCAN+rVV10": 3.578, "PBEsol": 3.369, "RPBE": 2.661, "LDA": 3.518}, "vicinal_face's_work_function_eV": {"r²SCAN+rVV10": 5.55, "PBEsol": 5.52, "RPBE": 5.25, "LDA": 5.75}, "step_dipole_debye_per_period": {"r²SCAN+rVV10": 0.125, "PBEsol": 0.11, "RPBE": 0.106, "LDA": 0.106}, "change_in_PBEsol's_dipole_on_the_thinner_slab": "-0.007 debye (6%)", "in_PBEsol": {"missing_neighbours_per_period_beyond_the_terraces'": 1.0, "estimate_from_the_terrace's_energy_and_square_roots_of_neighbour_counts_meV_per_period": 398, "fall_in_the_step's_energy_by_relaxation_meV_per_period": 94, "slab": {"face": "(7 -1 1)", "atoms": {"Ir": 33}, "thickness_in_the_terrace's_layers": 9.4, "cell_ang": [[2.712, 0.0, 0.0], [1.356, 9.684, 0.0], [0.0, 0.0, 29.2]], "upper_face's_atoms_that_lack_neighbours": ["Ir at 2.71 3.79 23.02; 7 neighbours; moved by +0.00 -0.01 -0.17; bonds -2.3%; d centre -2.84 eV", "Ir at 2.71 1.14 22.53; 8 neighbours; moved by +0.00 +0.00 -0.13; bonds -1.5%; d centre -2.96 eV", "Ir at 1.36 8.19 22.03; 8 neighbours; moved by +0.00 +0.02 -0.09; bonds -1.6%; d centre -3.01 eV", "Ir at 1.36 5.53 21.64; 10 neighbours; moved by +0.00 +0.03 +0.06; bonds -0.4%; d centre -3.38 eV"]}}, "terrace's_surface_energy_J_per_m2": {"r²SCAN+rVV10": 3.528, "PBEsol": 3.308, "RPBE": 2.632, "LDA": 3.453}, "terrace's_work_function_eV": {"r²SCAN+rVV10": 5.72, "PBEsol": 5.68, "RPBE": 5.4, "LDA": 5.91}, "bulk_lattices_ang": {"r²SCAN+rVV10": {"a": 3.848}, "PBEsol": {"a": 3.835}, "RPBE": {"a": 3.888}, "LDA": {"a": 3.826}}, "run_times": ["r²SCAN+rVV10 fit of a bulk lattice, in VASP (1 atoms): 113 s on 16 vCPUs (AMD EPYC).", "PBEsol fit of a bulk lattice, in VASP (1 atoms): 34 s on 16 vCPUs (AMD EPYC).", "RPBE fit of a bulk lattice, in VASP (1 atoms): 33 s on 16 vCPUs (AMD EPYC).", "LDA fit of a bulk lattice, in VASP (1 atoms): 56 s on 16 vCPUs (AMD EPYC).", "PBEsol relaxation of a slab, in VASP (33 atoms): 393 s on 32 vCPUs (AMD EPYC).", "r²SCAN+rVV10 single point of a slab, in VASP (33 atoms): 1,562 s on 32 vCPUs (AMD EPYC).", "PBEsol relaxation of a slab, in VASP, 12 runs (4 to 24 atoms): 52 to 1,375 s each on 16 vCPUs (AMD EPYC, Intel Xeon).", "r²SCAN+rVV10 single point of a slab, in VASP, 14 runs (4 to 24 atoms): 196 to 3,228 s each on 16 vCPUs (AMD EPYC, Intel Xeon).", "PBEsol single point of a slab, in VASP, 2 runs (33 atoms): 567 to 615 s each on 32 vCPUs (AMD EPYC).", "PBEsol single point of a slab, in VASP, 20 runs (4 to 24 atoms): 46 to 1,279 s each on 16 vCPUs (AMD EPYC, Intel Xeon).", "RPBE single point of a slab, in VASP (33 atoms): 1,261 s on 32 vCPUs (AMD EPYC).", "RPBE single point of a slab, in VASP, 13 runs (4 to 14 atoms): 70 to 662 s each on 16 vCPUs (AMD EPYC, Intel Xeon).", "LDA single point of a slab, in VASP, 2 runs (33 atoms): 607 to 1,017 s each on 32 vCPUs (Intel Xeon).", "LDA single point of a slab, in VASP, 17 runs (4 to 14 atoms): 51 to 908 s each on 16 vCPUs (AMD EPYC, Intel Xeon)."]}